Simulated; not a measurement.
{"step": "CH2CH* → CH2C* + H*", "face": "MnP-type RhSi(011)", "about": "Part of a network of reactions for the thermal atomic layer deposition of RhSi on itself. The slab was cut from the crystal at rev-vdW-DF2's lattice (a = 5.570, b = 3.107, c = 6.393 Å), and is 7.0 Å thick, with its lowest 50% of atoms held and Si outermost. In rev-vdW-DF2 it had the lowest surface energy of 38 endings of 9 low-index faces that aren't polar, each in its smallest cell, at chemical potentials midway between those of the film's equilibria with its two neighbouring solids. In rev-vdW-DF2's tests of this slab with Cl, CO and an adatom, a finer k-mesh than the energies' moved an energy of adsorption by up to 0.02 eV (1.2%), and more held layers by 0.05 eV (3.8%), where the percentages are of those energies' mean size. The film is taken to be this form of the crystal, though it may grow in another, or be amorphous.", "method": "Plane-wave PAW DFT in our DFT code. rev-vdW-DF2 made the structures and vibrations, from starts that learned potentials proposed, and r²SCAN+rVV10, optB88-vdW and RPBE are single points on those structures. optB88-vdW is close kin to rev-vdW-DF2, so their agreement shows little, and RPBE has no dispersion, so it binds large fragments too weakly. A star marks what is adsorbed. Each fragment is alone in its cell on a clean face, where a film that grows is crowded and rough. Energies are electronic, with no zero-point energy unless they say so. The slab is Rh48Si48, with its lowest 48 atoms held, in a cell of 1.58 nm² by 25 Å, with a dipole correction. Its k-mesh is 2×2 shifted for structures and 2×2 shifted for energies, which are extrapolated from a Gaussian smearing of 0.2 eV. Each energy had a search for lower electronic states. rev-vdW-DF2's also tested for a magnet, and the other methods have spin only where it found one. Wavenumbers are with the slab held still, so by the reduced mass the stretch of a bond to one of its atoms is too low, by up to about half where that atom is much the lighter. Reactants and products are each at their lowest found, and apart, from runs that aren't among those timed here. Atoms count as bonded within 1.22 times the sum of their covalent radii plus 0.1 Å, and hollows of different stacking aren't told apart.", "search": "The learned potential PET-MAD began 18 scans and 40 guesses with the bonds half made, and refined the lowest, which it also tried at 24 other places. Another learned potential climbed from 32 copies of the lowest tops. DFT tried 4 of the lowest paths, and a lower one may exist. Moves between sites and conformers are taken to be faster than the step. One calculator jumped between all these structures, which is the likely cause of any warning on its trajectory's energy.", "known_errors": ["Against 15 barriers of small molecules on Ru, Rh, Ir and NiAl, derived from measurements (three are those of functionals that match molecular beams, one of them RPBE), the mean absolute error was 0.41 eV (46% of the mean size) in rev-vdW-DF2, 0.50 (55%) in r²SCAN+rVV10, 0.35 (39%) in optB88-vdW and 0.16 (18%) in RPBE. On average rev-vdW-DF2 put the 7 from the gas 0.56 eV (77%) too low, the 5 splittings on the surface 0.29 eV (31%) too low and the 3 recombinations 0.28 eV (22%) too high. In rev-vdW-DF2, 29 differences between them of over 0.2 eV (0.87 on average) were 58% off, and 86% had the right sign. So rev-vdW-DF2 missed our pass mark (0.2 eV and 25%, with differences under 50% off and 85% right in sign). RPBE met it. Trends between faces are barely tested. No measured case had a halogen, a precursor or a large ligand, or was on Mo or a silicide.", "A random 162 steps were searched again on PET-MAD alone, about three times as hard and from another seed. In rev-vdW-DF2 its top was over 0.1 eV lower (about 14% of a typical barrier) in 24, and that much higher in 11. Only 10 of the lower ones were converged saddles that lead to the products, and those were at most 0.5 eV lower.", "As a test of the program alone, VASP made r²SCAN+rVV10 single points on the same structures for 1099 steps of smaller fragments without spin. Its barriers differed from our DFT code's by a mean 0.004 eV (0.6% of their mean size), and by at most 0.03."], "outcome": "The top is a saddle that was converged on DFT's forces, with a negative curvature along its mode. DFT relaxations from its two sides gave the structures before and after it. Those could stop at 0.05 eV/Å, so either may be a shelf and no true minimum.", "top_above_the_reactants_eV": {"rev-vdW-DF2": 1.25, "r²SCAN+rVV10": 1.34, "optB88-vdW": 1.38, "RPBE": 1.45, "range": "0.20 eV, 15% of their mean size (0.13 eV without RPBE)"}, "reaction_energy_eV": {"rev-vdW-DF2": 0.53, "r²SCAN+rVV10": 0.47, "optB88-vdW": 0.64, "RPBE": 0.73, "range": "0.26 eV, 44% of their mean size (0.17 eV without RPBE)", "signs": "agree"}, "rates": {"about": "By transition-state theory, at kT/h over the highest in free energy of the top and the two sides, with no tunnelling, diffusion or count of equivalent paths. Where two fragments meet, a constant is per site, and is to be multiplied by both coverages. The adsorbate's atoms vibrate harmonically on a rigid slab, with imaginary modes and those under 50 cm⁻¹ raised to that, which understates the entropy of what is loosely bound.", "°C": [200, 300, 400], "forward": {"rev-vdW-DF2_zero_point_change_to_the_top_eV": -0.16, "rev-vdW-DF2_prefactor_over_the_top_at_300_°C_per_s": "1.8e+12", "log10_rate_constant_per_s": {"rev-vdW-DF2": [0.6, 2.7, 4.1], "r²SCAN+rVV10": [-0.3, 1.9, 3.5], "optB88-vdW": [-0.7, 1.6, 3.2], "RPBE": [-1.5, 1.0, 2.7], "range": [2.1, 1.7, 1.4], "range_without_RPBE": [1.3, 1.1, 0.9]}}, "backward": {"rev-vdW-DF2_zero_point_change_to_the_top_eV": -0.07, "rev-vdW-DF2_prefactor_over_the_top_at_300_°C_per_s": "3.6e+13", "log10_rate_constant_per_s": {"rev-vdW-DF2": [6.5, 7.8, 8.8], "r²SCAN+rVV10": [4.9, 6.5, 7.6], "optB88-vdW": [6.4, 7.7, 8.7], "RPBE": [6.5, 7.8, 8.8], "range": [1.6, 1.3, 1.2], "range_without_RPBE": [1.6, 1.3, 1.2]}}}, "in_rev-vdW-DF2": {"apart": {"CH2CH*": "C to 1 Si", "CH2C*": "C to 2 Rh and 2 Si; C to 1 Si", "H*": "H to 1 Si"}, "along_the_path": {"before": {"eV_against_the_top_on_the_structures_mesh": -1.26, "parting_C1–H2_Å": 1.1, "bonded": "C to 1 Si"}, "top": {"eV_against_the_top_on_the_structures_mesh": 0.0, "parting_C1–H2_Å": 1.55, "bonded": "C to 1 Rh and 1 Si; H to 1 Rh"}, "after": {"eV_against_the_top_on_the_structures_mesh": -0.31, "parting_C1–H2_Å": 2.38, "bonded": "C to 1 Rh and 1 Si; H to 2 Rh"}}, "at_the_top": {"bonds_to_the_slab_Å": {"C1–Si(s)": [1.85], "C1–Rh(s)": [2.21], "H2–Rh(s)": [1.73]}, "own_bonds_Å": {"C1–C3": 1.33, "C3–H4": 1.09, "C3–H5": 1.09}, "bader_charge_e": -0.76, "bader_charges_e": {"C1": -0.86, "H2": 0.0, "C3": -0.01, "H4": 0.05, "H5": 0.04}, "work_function_eV": {"clean": 4.84, "with_it": 4.65}, "d_band_centre_of_the_bonded_atoms_when_clean_eV": -2.07, "largest_move_of_a_slab_atom_Å": 0.21, "wavenumbers_cm-1": "873i 88 170 329 349 498 565 691 885 998 1373 1448 1589 3013 3091", "structure_Å": "C1 0.00 0.00 1.36; H2 0.77 -1.13 0.63; C3 0.07 -0.38 2.64; H4 0.05 0.37 3.43; H5 0.16 -1.43 2.94; Rh(s) -0.49 -1.00 -0.55; Si(s) -0.28 1.42 0.21"}}, "run_times": ["a search for a fragment's poses with the learned potential PET-MAD (101 atoms): 180 s on 16 vCPUs (AMD EPYC).", "a search for a step's saddles with the learned potential PET-MAD (101 atoms): 1,035 s on 16 vCPUs (AMD EPYC).", "rev-vdW-DF2 search for a saddle and its ends in our DFT code, with the learned potential PET-MAD choosing the steps, 2 runs (101 atoms): 1,236 to 1,319 s each on 16 vCPUs (Intel Xeon).", "rev-vdW-DF2 relaxation of a slab in our DFT code (96 atoms): 34 s on 16 vCPUs (AMD EPYC).", "rev-vdW-DF2 single point on a slab in our DFT code, with a search for lower electronic states, 3 runs (96 to 101 atoms): 30 to 255 s each on 16 vCPUs (AMD EPYC).", "r²SCAN+rVV10 single point on a slab in our DFT code, with a search for lower electronic states, 2 runs (96 to 101 atoms): 138 to 150 s each on 16 vCPUs (AMD EPYC).", "optB88-vdW single point on a slab in our DFT code, with a search for lower electronic states, 2 runs (96 to 101 atoms): 26 to 37 s each on 16 vCPUs (AMD EPYC).", "RPBE single point on a slab in our DFT code, with a search for lower electronic states, 2 runs (96 to 101 atoms): 19 to 25 s each on 16 vCPUs (AMD EPYC).", "searches for saddles and their ends with a learned potential, and not DFT (101 atoms): 18 s on one shared H100.", "rev-vdW-DF2 force constants of an adsorbate by finite differences in our DFT code (101 atoms): 1,734 s on 16 vCPUs (Intel Xeon)."]}